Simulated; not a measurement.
{"formula": "CaLa2Se4", "space_group": "I-42d", "property": "phonon spectrum", "method": {"name": "harmonic phonons by finite displacements in r²SCAN+rVV10", "program": "The DFT code for the forces and phonopy 4.13 for the interpolation, with our own scripts for the force constants and sums", "known_error": "In our tests of r²SCAN on insulators without moments, the highest optical frequency at Γ, without any longitudinal shift, was typically 1.3% from the measured one (91 crystals) and the entropy at 298 K 1.2% (62), with nine in ten within about 6 and 4%, but one soft polar mode was 30% too low."}, "notes": ["The force constants are from frozen waves at 4 distinct wavevectors, on a superlattice that is at least 15 Å across.", "The LO–TO splitting is from Born charges and ε∞ found by perturbation theory with r²SCAN.", "The optical frequencies at Γ are without the shift of the longitudinal modes.", "The sums over the modes are given whether or not the crystal survives to each temperature, and leave out anharmonicity and thermal expansion.", "An instability between the calculated wavevectors could be missed, as could a weak one to a uniform strain.", "The Debye temperature is that of a Debye spectrum with the same mean frequency, and can lie far from the usual one, which rests on the sound waves.", "The dispersion's lines are in the reciprocal axes of the conventional cell, and run from Γ up to the wave that doubles the primitive cell. A point with * is interpolated, which is least sure for the lowest branches, and can make a real mode imaginary. At ζ = 0 the longitudinal modes have their shift for that direction.", "Wavevectors q are in the reciprocal axes of the conventional cell.", "The remaining notes are on the crystal's structure and ground state.", "The gap in r²SCAN+rVV10 is typically 20 to 30% too narrow, by our tests."], "values": {"has_imaginary_modes": false, "highest_frequency_cm-1": 230, "optical_frequencies_at_gamma_cm-1": [78, 78, 79, 79, 79, 83, 87, 87, 102, 103, 103, 106, 110, 112, 112, 116, 125, 127, 133, 133, 141, 144, 144, 144, 150, 150, 155, 158, 162, 163, 164, 165, 173, 173, 179, 184, 184, 189, 189], "highest_longitudinal_frequency_at_gamma_cm-1": 230, "frequencies_at_zone_boundary_cm-1": {"q = (1/2, 0, 1/2)": [49, 54, 61, 67, 77, 77, 85, 86, 91, 94, 96, 99, 101, 104, 106, 111, 116, 116, 120, 120, 124, 125, 130, 130, 133, 136, 145, 145, 153, 154, 162, 165, 166, 168, 172, 173, 176, 177, 190, 196, 199, 214], "q = (1/2, 1/2, 0)": [52, 52, 64, 64, 77, 77, 83, 83, 92, 92, 94, 94, 101, 101, 111, 111, 112, 112, 114, 114, 127, 127, 136, 136, 141, 141, 145, 145, 154, 154, 159, 159, 166, 166, 171, 171, 173, 173, 194, 194, 213, 213], "q = (0, 0, 1)": [58, 58, 64, 64, 69, 69, 75, 75, 80, 80, 92, 92, 115, 115, 115, 115, 122, 122, 129, 129, 132, 132, 132, 132, 143, 143, 148, 148, 151, 151, 152, 152, 162, 162, 173, 173, 177, 177, 184, 184, 199, 199]}, "dispersion_cm-1": {"(ζ, 0, 0)": {"ζ = 0": [0, 0, 0, 78, 78, 79, 79, 79, 83, 87, 89, 102, 103, 106, 106, 110, 112, 115, 116, 125, 127, 133, 140, 141, 144, 144, 147, 150, 155, 158, 159, 162, 163, 164, 165, 173, 179, 181, 184, 187, 189, 230], "ζ = 1/2*": [39, 39, 67, 70, 74, 74, 81, 82, 84, 93, 93, 94, 98, 104, 110, 110, 113, 116, 122, 122, 126, 132, 134, 141, 141, 143, 146, 150, 154, 155, 158, 160, 161, 166, 172, 172, 174, 176, 186, 192, 196, 219], "ζ = 1": [58, 58, 64, 64, 69, 69, 75, 75, 80, 80, 92, 92, 115, 115, 115, 115, 122, 122, 129, 129, 132, 132, 132, 132, 143, 143, 148, 148, 151, 151, 152, 152, 162, 162, 173, 173, 177, 177, 184, 184, 199, 199]}, "(ζ, ζ, 0)": {"ζ = 0": [0, 0, 0, 78, 78, 79, 79, 79, 83, 87, 89, 102, 103, 106, 106, 110, 112, 115, 116, 125, 127, 133, 140, 141, 144, 144, 147, 150, 155, 158, 159, 162, 163, 164, 165, 173, 179, 181, 184, 187, 189, 230], "ζ = 1/4*": [28, 35, 54, 70, 73, 78, 81, 85, 85, 93, 94, 98, 98, 101, 107, 108, 111, 114, 119, 123, 124, 133, 138, 140, 144, 144, 146, 147, 153, 156, 158, 160, 162, 163, 170, 174, 176, 178, 187, 192, 198, 225], "ζ = 1/2": [52, 52, 64, 64, 77, 77, 83, 83, 92, 92, 94, 94, 101, 101, 111, 111, 112, 112, 114, 114, 127, 127, 136, 136, 141, 141, 145, 145, 154, 154, 159, 159, 166, 166, 171, 171, 173, 173, 194, 194, 213, 213]}, "(0, 0, ζ)": {"ζ = 0": [0, 0, 0, 78, 79, 79, 79, 80, 83, 87, 87, 103, 103, 104, 106, 110, 112, 112, 116, 125, 133, 133, 141, 144, 144, 144, 150, 150, 155, 158, 159, 162, 163, 165, 173, 173, 179, 184, 184, 189, 189, 213], "ζ = 1/2*": [40, 40, 64, 74, 74, 76, 77, 79, 90, 90, 98, 101, 101, 107, 107, 108, 109, 117, 122, 126, 126, 129, 138, 138, 141, 141, 144, 150, 154, 156, 158, 158, 166, 169, 169, 175, 179, 179, 180, 197, 197, 204], "ζ = 1": [58, 58, 64, 64, 69, 69, 75, 75, 80, 80, 92, 92, 115, 115, 115, 115, 122, 122, 129, 129, 132, 132, 132, 132, 143, 143, 148, 148, 151, 151, 152, 152, 162, 162, 173, 173, 177, 177, 184, 184, 199, 199]}}, "density_of_states": {"bin_width_cm-1": 20, "percent_of_modes": [0, 1, 4, 11, 13, 16, 15, 14, 16, 6, 3, 0]}, "mean_frequency_cm-1": 127, "mean_frequency_by_element_cm-1": {"Ca": 151, "La": 108, "Se": 131}, "debye_temperature_of_the_mean_frequency_K": 244, "widest_gap_cm-1": 0, "zero_point_energy_meV_per_atom": 23.7, "vibrational_free_energy_meV_per_atom": {"50 K": 23, "100 K": 18, "200 K": -6, "298 K": -41, "600 K": -193, "1000 K": -455}, "vibrational_entropy_J_per_K_mol_atoms": {"50 K": 4.8, "100 K": 14.9, "200 K": 29.7, "298 K": 39.1, "600 K": 56.3, "1000 K": 68.9}, "isochoric_heat_capacity_J_per_K_mol_atoms": {"50 K": 9.9, "100 K": 18.8, "200 K": 23.1, "298 K": 24.1, "600 K": 24.7, "1000 K": 24.9}, "isochoric_specific_heat_at_298_K_J_per_g_K": 0.266, "mean_on_site_force_constant_N_per_m": {"Ca": 59, "La": 109, "Se": 87}, "rms_displacement_along_one_axis_at_298_K_Å": {"Ca": 0.113, "La": 0.088, "Se": 0.092}, "rms_displacement_along_one_axis_at_0_K_Å": {"Ca": 0.056, "La": 0.036, "Se": 0.043}, "rms_displacement_by_axis_at_298_K_Å": {"Ca": {"c": 0.138, "perpendicular to c": 0.099}, "La": {"c": 0.086, "perpendicular to c": 0.089}, "Se": {"c": 0.093, "perpendicular to c": 0.092}}}, "structure": {"cell": {"a": 8.986, "c": 9.066}, "sites": [["Ca", "4a", 0, 0, 0], ["La", "8d", 0.3713, 0.25, 0.125], ["Se", "16e", 0.073, 0.18, 0.3025]], "relaxed_in": "r²SCAN+rVV10", "starting_structure": "a calculated one, made by putting other elements into a structure from the Materials Project or the Crystallography Open Database and relaxing it with the learned potential PET-OMat"}, "ground_state": {"method": "r²SCAN+rVV10", "program": "dft", "energy_above_hull_meV_per_atom": 6, "magnetic_order": "none"}, "notes_on_the_results": {"notes": ["The zone's boundary is listed only where a wave doubles the cell. The softest mode there has 54% of its kinetic energy on La and 43% on Se, and moves the atoms mostly perpendicular to c. La moves furthest.", "The spectrum has no gap wider than 6 cm⁻¹."]}, "run_times": {"this_property": ["r²SCAN+rVV10 single point (14 atoms, 4×4×4 k-mesh): 27 s on 4 vCPUs (AMD EPYC).", "r²SCAN+rVV10 single point, 50 runs: from 16 s (14 atoms, 4×4×4 k-mesh) to 40 s (28 atoms, 32 k-points) on 16 vCPUs, summing to 25 min.", "r²SCAN DFPT permittivity and Born charges with their ground state (14 atoms, 45 k-points, further k-points of its own for the field's response): 37 s on 16 vCPUs (AMD EPYC).", "phonopy, phonon spectrum and thermal properties from given force constants (14 atoms): 3 s on 4 vCPUs (AMD EPYC).", "phonopy, phonon density of states from given force constants (14 atoms): 2 s on 4 vCPUs (AMD EPYC).", "phonopy, phonon dispersion from given force constants (14 atoms): 2 s on 4 vCPUs (AMD EPYC).", "Together these used 6.9 vCPU-hours."]}}